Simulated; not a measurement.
{"material": "amorphous SiO₂/largely crystalline HfO₂ with an oxide layer of 75% Ge and 25% B", "family": "dipole layers between amorphous silica and largely crystalline hafnia", "design": {"dopant": "Ge", "codopant": "B", "share": 25}, "added_cations_1e14_per_cm2": {"B": 1.81, "Ge": 5.44}, "method": "Learned potentials made this structure. NEP89 quenched the two films, and PET-MAD relaxed them, and then, with every mass set to 25 u, melted the middle of the stack at 5000 K, held it at 3200 K for 4.5 ps, cooled it to 1400 K in 9 ps and then to 100 K, and relaxed it. r²SCAN at 500 eV (PAW, Γ point, dipole correction) then relaxed it for up to 12 steps, towards 0.12 eV/Å. Atoms tagged 0 stayed where the potentials put them, and those tagged 2 moved as one body. The undoped stacks' and crystalline oxides' values were calculated beforehand in the DFT code, with the same PAW files. A threshold shift is the vacuum step of a blank, which is the same stack with a layer of HfO₂, less this stack's.", "check_against_measurements": "This method missed its check: for six elements, differences between mean shifts were 0.32 V off, where 0.25 was allowed and predicting no change gives 0.44. That supports a large change's direction, and not its size. The other quantities are unchecked. No measured shift was compared for B. No measured shift was compared for Ge.", "limits": "There is no silicon channel, gate metal or fixed charge, and the layer was put at the interface by hand. The potentials have no explicit long-range electrostatics. PET-MAD's energies favour large dipoles more than r²SCAN's do, so it probably exaggerates differences between layers. The slab's free faces can set its gap. The melt's height is fixed by an assumed volume for each oxide, which the added thickness mostly repeats.", "note": "This is one small glass. Its step scatters from glass to glass by 0.6 to 1.2 V, depending on the layer, so only the mean of many is a prediction. A state's shares are as the DFT code divides it among the atoms, and another division would give other shares.", "zero_of_the_shifts": "The blank only adds HfO₂ to HfO₂, which should shift nothing, yet its vacuum step lies 0.26 ± 0.05 V from that of the stack with no layer, for an unknown cause. So the zero of these shifts is unsure by about that much, and those from the blank were mostly more negative than the measured ones. This layer's mean shift is negative from the blank and positive from the stack with no layer, so the calculation doesn't show which way it moves a threshold.", "threshold_shift_of_all_cells_V": {"mean": -0.161, "standard_error": 0.087, "cells": 124, "mean_from_the_stack_with_no_layer": 0.099}, "r2SCAN": {"vacuum_step_hafnia_less_silica_eV": -1.863, "slab_gap_eV": 4.361, "highest_filled_state_shares": {"O": 0.95, "Si": 0.01, "Hf": 0.03, "Ge": 0.0, "B": 0.01}, "lowest_empty_state_shares": {"O": 0.39, "Si": 0.0, "Hf": 0.61, "Ge": 0.0, "B": 0.0}, "threshold_shift_V": 0.245, "largest_force_left_eV_per_angstrom": 0.087, "dopants": {"B": {"effective_coordination_number": 3.0, "oxygen_bond_angstrom": 1.363, "share_of_its_oxygens_on_Si": 0.67, "share_of_its_oxygens_on_Hf": 0.33}, "Ge": {"effective_coordination_number": 4.14, "oxygen_bond_angstrom": 1.753, "share_of_its_oxygens_on_Si": 0.41, "share_of_its_oxygens_on_Hf": 0.45}}, "Si_O_Si_bridges": 41, "oxygens_on_one_Si": 14, "O_O_bonds": 0}, "structure_from_the_learned_potentials": {"cell_angstrom": [10.5, 10.5, 29.0], "elements": "O O O O Si O Si O O O O O Si O O Si Si Si O Si Si O O O Si O Si O O Si O O O Si O O O O O Si Si O O Si O O O O O Si Si O O O O O O Si Si O Si O O O Si Si O O Si O O Si O O Hf Hf O O O O O O O O O Hf Hf O Hf O Hf Hf Hf Hf O O Hf O Hf O O O O O O O O Hf Hf O Hf Hf Hf O O O Hf O O O O O O Hf O Hf O O O O O O Hf Hf O O O Hf O O O O Hf Hf O Ge O O O Ge O O B Ge O Ge O B O O Ge O Ge O O O O", "tags": "10110000110111101011100100001110110111110001000101110100000011100101001011211212112221121211122221221211121222221122222121121111121221211112221211111111111111111111111", "positions_angstrom": [[4.045, 7.436, 10.556], [8.443, 6.073, 7.817], [5.856, 5.658, 12.158], [6.424, 0.92, 11.8], [9.724, 2.888, 8.298], [2.887, 0.908, 8.003], [4.263, 3.494, 6.971], [10.034, 6.24, 5.807], [0.952, 8.862, 10.05], [1.105, 0.144, 11.506], [4.219, 4.968, 6.304], [9.869, 6.6, 10.197], [3.771, 1.723, 9.118], [4.023, 4.887, 10.553], [0.316, 6.235, 12.781], [7.697, 0.242, 5.828], [2.082, 1.395, 11.746], [8.454, 5.959, 6.184], [9.252, 1.794, 12.217], [0.371, 5.782, 11.198], [4.459, 4.87, 12.127], [3.634, 6.554, 8.166], [2.22, 6.694, 6.001], [1.111, 2.651, 11.627], [1.938, 1.7, 6.916], [7.77, 4.581, 5.594], [6.352, 8.117, 6.088], [4.83, 7.526, 5.943], [7.628, 5.412, 10.147], [5.741, 0.196, 10.54], [7.318, 3.594, 11.863], [3.028, 2.708, 6.215], [8.929, 8.844, 8.971], [8.977, 5.613, 9.262], [8.655, 2.882, 7.111], [9.526, 2.128, 9.738], [3.446, 5.73, 13.079], [4.545, 3.378, 12.828], [3.119, 1.667, 10.563], [10.063, 2.744, 11.189], [7.491, 9.409, 8.471], [9.236, 10.458, 5.384], [0.541, 7.594, 7.902], [9.783, 7.674, 16.457], [6.641, 9.567, 5.356], [3.904, 3.24, 8.563], [10.012, 4.357, 8.933], [6.792, 9.697, 9.876], [6.643, 8.289, 7.67], [3.327, 6.191, 9.813], [7.335, 5.197, 11.736], [4.451, 9.915, 11.087], [7.672, 0.173, 7.462], [9.427, 6.952, 15.038], [0.144, 10.117, 7.669], [0.609, 8.67, 5.501], [5.844, 3.1, 6.8], [0.024, 8.908, 8.75], [0.727, 7.261, 6.302], [7.322, 1.73, 5.276], [9.52, 5.898, 13.772], [9.997, 4.366, 11.364], [1.792, 5.948, 10.401], [1.306, 0.767, 5.744], [0.179, 10.134, 6.039], [3.926, 8.533, 11.729], [0.671, 2.4, 7.717], [8.253, 6.056, 12.764], [3.73, 6.478, 6.568], [7.495, 7.1, 5.542], [5.268, 1.151, 9.317], [7.357, 3.101, 6.182], [6.686, 4.378, 15.1], [2.746, 0.533, 17.759], [7.426, 7.173, 23.296], [1.284, 3.688, 19.638], [7.88, 5.848, 17.043], [8.573, 1.923, 23.724], [2.655, 3.686, 18.014], [8.9, 3.675, 21.911], [8.048, 0.524, 18.882], [2.12, 8.894, 19.715], [3.323, 5.42, 23.721], [0.926, 3.67, 21.718], [0.886, 8.923, 23.677], [1.464, 0.207, 19.456], [9.381, 1.971, 18.151], [8.575, 8.921, 23.724], [6.327, 3.868, 19.663], [6.174, 3.675, 21.711], [4.349, 10.434, 16.132], [3.866, 2.094, 18.355], [1.121, 7.193, 19.513], [7.426, 3.673, 23.297], [3.329, 8.927, 23.72], [6.133, 8.925, 23.665], [4.765, 8.925, 22.191], [10.402, 0.131, 18.119], [10.017, 8.924, 22.202], [3.328, 1.924, 23.72], [10.252, 6.762, 17.795], [3.645, 3.673, 21.903], [4.114, 5.459, 16.021], [5.36, 6.749, 17.856], [6.135, 7.508, 14.816], [3.649, 7.174, 21.911], [2.547, 1.967, 19.894], [4.765, 1.925, 22.19], [7.428, 0.172, 23.297], [0.884, 1.925, 23.679], [10.016, 1.924, 22.203], [2.178, 3.672, 23.301], [6.191, 10.482, 19.567], [10.055, 8.773, 19.934], [8.898, 7.176, 21.906], [6.128, 5.424, 23.668], [2.178, 7.173, 23.302], [6.175, 7.172, 21.709], [0.927, 7.176, 21.717], [4.922, 5.452, 20.055], [3.648, 0.176, 21.904], [2.31, 5.509, 19.768], [7.489, 5.628, 19.747], [2.183, 0.173, 23.302], [2.439, 6.995, 17.801], [6.198, 7.206, 19.608], [7.439, 1.977, 14.207], [7.443, 8.748, 19.358], [5.292, 1.927, 19.979], [0.881, 5.428, 23.669], [5.557, 9.795, 14.732], [8.571, 5.426, 23.72], [4.762, 5.423, 22.193], [3.736, 5.416, 18.233], [6.132, 1.926, 23.664], [5.03, 8.903, 20.067], [10.286, 5.448, 20.089], [9.032, 5.153, 18.462], [8.049, 3.286, 18.943], [8.901, 0.173, 21.911], [0.927, 0.172, 21.722], [6.176, 0.173, 21.711], [6.18, 6.022, 16.04], [10.012, 5.427, 22.196], [5.181, 3.784, 18.05], [2.105, 7.75, 16.243], [10.452, 1.961, 20.015], [8.68, 8.704, 17.063], [8.744, 2.542, 16.403], [2.938, 5.325, 14.699], [9.439, 4.374, 14.377], [0.607, 8.612, 16.245], [5.497, 8.537, 14.19], [3.567, 2.546, 14.05], [10.488, 3.731, 18.087], [7.547, 2.01, 12.497], [2.366, 3.684, 14.622], [1.454, 9.376, 11.197], [3.38, 8.768, 15.802], [5.341, 0.455, 17.805], [9.001, 9.458, 18.651], [2.81, 1.237, 13.182], [8.105, 3.384, 15.042], [2.328, 8.699, 11.999], [4.17, 1.814, 15.515], [1.705, 6.432, 15.162], [4.768, 8.265, 13.058]]}, "structure_after_r2SCAN": {"cell_angstrom": [10.5, 10.5, 29.0], "elements": "O O O O Si O Si O O O O O Si O O Si Si Si O Si Si O O O Si O Si O O Si O O O Si O O O O O Si Si O O Si O O O O O Si Si O O O O O O Si Si O Si O O O Si Si O O Si O O Si O O Hf Hf O O O O O O O O O Hf Hf O Hf O Hf Hf Hf Hf O O Hf O Hf O O O O O O O O Hf Hf O Hf Hf Hf O O O Hf O O O O O O Hf O Hf O O O O O O Hf Hf O O O Hf O O O O Hf Hf O Ge O O O Ge O O B Ge O Ge O B O O Ge O Ge O O O O", "tags": "10110000110111101011100100001110110111110001000101110100000011100101001011211212112221121211122221221211121222221122222121121111121221211112221211111111111111111111111", "positions_angstrom": [[4.008, 7.508, 10.517], [8.443, 6.073, 7.817], [5.835, 5.769, 12.102], [6.454, 1.021, 11.728], [9.724, 2.888, 8.298], [2.887, 0.908, 8.003], [4.263, 3.494, 6.971], [10.034, 6.24, 5.807], [0.937, 8.907, 10.06], [1.114, 0.216, 11.495], [4.219, 4.968, 6.304], [9.864, 6.635, 10.145], [3.781, 1.723, 9.106], [4.039, 4.948, 10.484], [0.304, 6.378, 12.703], [7.697, 0.242, 5.828], [2.09, 1.467, 11.726], [8.454, 5.959, 6.184], [9.269, 1.905, 12.239], [0.371, 5.846, 11.154], [4.444, 4.98, 12.056], [3.634, 6.554, 8.166], [2.22, 6.694, 6.001], [1.138, 2.728, 11.544], [1.938, 1.7, 6.916], [7.77, 4.581, 5.594], [6.352, 8.117, 6.088], [4.83, 7.526, 5.943], [7.618, 5.442, 10.109], [5.764, 0.234, 10.512], [7.316, 3.706, 11.881], [3.028, 2.708, 6.215], [8.927, 8.839, 8.96], [8.979, 5.618, 9.248], [8.655, 2.882, 7.111], [9.508, 2.152, 9.749], [3.394, 5.871, 12.931], [4.507, 3.511, 12.79], [3.166, 1.684, 10.57], [10.074, 2.812, 11.171], [7.491, 9.409, 8.471], [9.236, 10.458, 5.384], [0.541, 7.594, 7.902], [9.766, 7.996, 16.257], [6.641, 9.567, 5.356], [3.904, 3.24, 8.563], [10.012, 4.357, 8.933], [6.806, 9.708, 9.881], [6.643, 8.289, 7.67], [3.316, 6.245, 9.782], [7.315, 5.301, 11.697], [4.474, 9.97, 11.077], [7.672, 0.173, 7.462], [9.401, 7.213, 14.881], [0.144, 10.117, 7.669], [0.609, 8.67, 5.501], [5.844, 3.1, 6.8], [0.024, 8.908, 8.75], [0.727, 7.261, 6.302], [7.322, 1.73, 5.276], [9.491, 6.1, 13.675], [10.009, 4.434, 11.364], [1.787, 5.988, 10.358], [1.306, 0.767, 5.744], [0.179, 10.134, 6.039], [3.916, 8.595, 11.7], [0.671, 2.4, 7.717], [8.23, 6.226, 12.661], [3.73, 6.478, 6.568], [7.495, 7.1, 5.542], [5.279, 1.152, 9.269], [7.357, 3.101, 6.182], [6.625, 4.62, 14.914], [2.78, 0.809, 17.595], [7.458, 7.518, 23.095], [1.321, 4.017, 19.434], [7.863, 6.096, 16.86], [8.606, 2.268, 23.522], [2.681, 4.021, 17.813], [8.932, 4.02, 21.71], [8.084, 0.849, 18.739], [2.135, 9.216, 19.526], [3.356, 5.765, 23.52], [0.958, 4.016, 21.517], [0.919, 9.268, 23.475], [1.496, 0.532, 19.261], [9.404, 2.298, 17.997], [8.607, 9.266, 23.523], [6.343, 4.205, 19.459], [6.207, 4.02, 21.51], [4.379, 10.683, 15.971], [3.891, 2.415, 18.1], [1.128, 7.526, 19.318], [7.458, 4.018, 23.096], [3.362, 9.272, 23.519], [6.166, 9.27, 23.464], [4.798, 9.27, 21.989], [10.43, 0.459, 17.925], [10.05, 9.269, 22.0], [3.361, 2.269, 23.519], [10.23, 7.108, 17.61], [3.677, 4.018, 21.702], [4.086, 5.757, 15.839], [5.352, 7.08, 17.657], [6.274, 7.808, 14.729], [3.682, 7.519, 21.71], [2.583, 2.305, 19.666], [4.797, 2.27, 21.989], [7.461, 0.517, 23.096], [0.917, 2.27, 23.477], [10.049, 2.269, 22.002], [2.211, 4.017, 23.1], [6.222, 10.82, 19.376], [10.071, 9.11, 19.736], [8.93, 7.522, 21.704], [6.161, 5.769, 23.467], [2.211, 7.518, 23.1], [6.208, 7.517, 21.508], [0.96, 7.521, 21.516], [4.942, 5.792, 19.86], [3.681, 0.521, 21.703], [2.329, 5.843, 19.585], [7.503, 5.97, 19.541], [2.216, 0.518, 23.101], [2.413, 7.31, 17.605], [6.212, 7.541, 19.4], [7.398, 2.141, 14.169], [7.463, 9.07, 19.139], [5.311, 2.267, 19.758], [0.913, 5.773, 23.468], [5.541, 10.046, 14.536], [8.604, 5.771, 23.519], [4.795, 5.768, 21.991], [3.74, 5.755, 18.051], [6.165, 2.271, 23.463], [5.064, 9.244, 19.873], [10.308, 5.787, 19.892], [9.05, 5.468, 18.278], [8.092, 3.608, 18.833], [8.934, 0.518, 21.71], [0.96, 0.517, 21.52], [6.209, 0.518, 21.51], [6.168, 6.272, 15.872], [10.045, 5.772, 21.995], [5.216, 4.136, 17.834], [2.079, 8.038, 16.035], [10.493, 2.299, 19.834], [8.688, 9.055, 16.853], [8.658, 2.842, 16.308], [2.88, 5.554, 14.561], [9.405, 4.595, 14.315], [0.594, 8.914, 16.001], [5.534, 8.751, 14.078], [3.48, 2.762, 14.009], [10.516, 4.052, 17.892], [7.553, 2.104, 12.464], [2.281, 3.915, 14.548], [1.45, 9.442, 11.193], [3.371, 9.049, 15.633], [5.383, 0.737, 17.612], [9.022, 9.79, 18.444], [2.766, 1.392, 13.202], [8.035, 3.619, 14.91], [2.33, 8.778, 11.997], [4.126, 2.108, 15.496], [1.672, 6.697, 14.995], [4.756, 8.325, 13.029]]}, "run_times": ["melt and quench of 2 cells with the learned potential PET-MAD, 64 runs (167 atoms): 2,628 to 5,734 s each on 4 vCPUs (AMD EPYC, Intel Xeon).", "r²SCAN relaxation, 127 runs (167 atoms): 89 to 947 s each on 16 vCPUs (AMD EPYC, Intel Xeon).", "HSE06 single point, 4 runs (167 atoms): 550 to 1,149 s each on 16 vCPUs (AMD EPYC, Intel Xeon)."]}